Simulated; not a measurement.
{"formula": "CoGaAlO4", "space_group": "P4_1", "property": "dielectric response", "method": {"name": "r²SCAN+U (U = 2.3 eV on Co) finite displacements for the vibrations and the Born charges, by forces and Berry phases, and HSE06 perturbation theory for the electronic permittivity, at 0 K, in its magnetic order", "program": "dft", "known_error": "In our tests of this method on magnetic insulators in which HSE06 gave a value, most of them with a U, the electronic permittivity was typically 5% from the measured one (12 crystals, whose mean errors reached 10%), and the static one typically 7% (15, many measured at room temperature, whose mean errors reached 21%)."}, "notes": ["Perturbation theory here doesn't take r²SCAN with spin, so the electronic permittivity is HSE06's, on the same structure.", "The indices and the reflectance, at normal incidence, hold well below the gap and above the vibrations, and the polarisability is by Clausius and Mossotti's relation. A single permittivity is a mean over directions, and the single index and the reflectance follow from the mean electronic permittivity. The principal indices are listed lowest first, and the birefringence is their spread.", "Tensors have x along a and y in the plane of a and b, and a Born tensor is that of the atom at its site's listed position, with a row for each direction of the field. An element's sites are numbered in the structure's order.", "The listed frequencies are harmonic, at Γ and transverse, with each degenerate set given once. Stability away from Γ wasn't calculated.", "The static permittivity is for a cell that keeps its shape, so it leaves out any part from a piezoelectric strain.", "The remaining notes are on the crystal's structure and ground state.", "In our tests on oxides, the gap in r²SCAN with a U missed measured ones by 0.5 eV on average, and was about as often too wide as too narrow.", "r²SCAN+U can choose the wrong magnetic order, or give one to a crystal that really has none.", "With a U, an order of the d orbitals can distort a crystal far more than it really does."], "values": {"static_permittivity": 9.23, "electronic_permittivity": 3.63, "ionic_permittivity": 5.59, "refractive_index": 1.91, "principal_refractive_indices": [1.903, 1.903, 1.911], "birefringence": 0.008, "reflectance_below_the_gap": 0.097, "electronic_polarisability_Å3_per_formula_unit": 7.65, "static_permittivity_tensor": [[9.08, 0, 0], [0, 9.08, 0], [0, 0, 9.51]], "electronic_permittivity_tensor": [[3.62, 0, 0], [0, 3.62, 0], [0, 0, 3.65]], "born_charges_e": [{"site": "Co", "mean": 2.07, "tensor": [[2.04, 0.12, -0.03], [0.09, 2.0, -0.1], [-0.07, -0.12, 2.17]]}, {"site": "Ga", "mean": 2.97, "tensor": [[2.98, -0.03, 0.1], [-0.03, 2.98, 0.11], [-0.09, -0.07, 2.96]]}, {"site": "Al", "mean": 3.06, "tensor": [[3.04, -0.01, 0], [0, 3.15, -0.08], [-0.02, -0.07, 2.98]]}, {"site": "O1", "mean": -1.99, "tensor": [[-2.15, 0.03, 0.29], [0, -1.83, 0.03], [0.35, -0.04, -1.98]]}, {"site": "O2", "mean": -2.0, "tensor": [[-2.16, -0.03, -0.26], [0.04, -1.85, 0.06], [-0.26, -0.01, -1.99]]}, {"site": "O3", "mean": -2.06, "tensor": [[-1.81, 0.04, -0.04], [-0.01, -2.29, -0.28], [-0.03, -0.27, -2.07]]}, {"site": "O4", "mean": -2.05, "tensor": [[-1.8, -0.05, 0.04], [-0.02, -2.3, -0.32], [0, -0.32, -2.06]]}], "infrared_active_frequencies_cm-1": [147, 168, 169, 191, 197, 209, 214, 219, 234, 252, 282, 293, 319, 336, 339, 370, 376, 388, 398, 408, 424, 437, 456, 468, 469, 484, 494, 525, 531, 558, 561, 584, 586, 623, 626, 630, 638, 702, 735, 748], "permittivity_that_each_adds": [0.0, 0.01, 0.04, 0.05, 0.24, 0.06, 0.0, 0.12, 0.01, 0.04, 0.2, 0.03, 0.17, 0.08, 0.03, 0.12, 0.59, 0.02, 0.25, 0.16, 0.22, 0.05, 0.61, 0.38, 0.16, 0.34, 0.29, 0.11, 0.0, 0.0, 0.56, 0.26, 0.01, 0.11, 0.01, 0.12, 0.16, 0.0, 0.0, 0.0], "other_optical_frequencies_cm-1": [141, 170, 191, 194, 208, 229, 349, 360, 365, 396, 406, 435, 468, 516, 537, 558, 572, 582, 627, 650, 734], "highest_polar_longitudinal_frequency_cm-1": 773}, "structure": {"cell": {"a": 5.818, "c": 8.104}, "sites": [["Co", "4a", 0.0002, 0.245, 0], ["Ga", "4a", 0.2566, 0.7427, 0.1243], ["Al", "4a", 0.2481, 0.4994, 0.7489], ["O", "4a", 0.0152, 0.7271, 0.7549], ["O", "4a", 0.0178, 0.268, 0.7424], ["O", "4a", 0.2674, 0.4845, 0.9842], ["O", "4a", 0.2697, 0.5138, 0.5149]], "relaxed_in": "r²SCAN+U (U = 2.3 eV on Co)", "starting_structure": "a calculated one from the Open Quantum Materials Database"}, "ground_state": {"method": "r²SCAN+U", "program": "dft", "energy_above_hull_meV_per_atom": 6, "magnetic_order": "antiferromagnetic"}, "notes_on_the_results": {"notes": ["Of the 5.59 that the ions add to the mean permittivity, 0.61 comes from the vibration at 456 cm⁻¹ (kinetic energy 59% O and 36% Al), 0.59 from that at 376 cm⁻¹ (44% O, 29% Co and 21% Al) and 0.56 from that at 561 cm⁻¹ (69% O and 26% Al). The lowest vibration that adds 0.1 or more is at 197 cm⁻¹ (51% Co, 30% Ga and 14% O), and adds 0.24. The polar vibrations' mean frequency, weighted by what each adds and taken over inverse squares, is 384 cm⁻¹. That leaves out those under 197 cm⁻¹, which together add only 0.10.", "The lowest optical vibration's kinetic energy is 54% Co, 33% Ga and 12% O, and the highest one's 100% O.", "For comparison, the crystal was relaxed again and calculated wholly in PBEsol, with a U of 3.32 eV on Co. Its volume there is the same. Its gap on the k-mesh is then 2.28 eV. That gives a mean electronic permittivity of 4.24 and a static one of 10.1, with the lowest vibration at 136 cm⁻¹. That relaxation, and any run in PBEsol with phonons or Berry phases, count in this record's times, but not in its values.", "The remaining notes are on the crystal's structure and ground state.", "The crystal's structure is within 0.1 Å of space group P4_122.", "The crystal's relaxation began in space group P4_122 with 28 atoms in the primitive cell, and didn't keep that symmetry."]}, "run_times": {"this_property": ["r²SCAN+U finite-difference Γ-point phonons with their ground state (56 atoms, 36 k-points, spin-polarised): 49 min on 16 vCPUs (AMD EPYC).", "r²SCAN+U single point with Berry-phase polarisation, 43 runs (56 atoms, 4×4×4 k-mesh, spin-polarised): 36 s to 3.6 min each on 16 vCPUs (AMD EPYC), summing to 1.9 h.", "HSE06 single point (56 atoms, 3×3×3 k-mesh, spin-polarised): 76 min on 16 vCPUs (AMD EPYC).", "HSE06 DFPT permittivity and Born charges with their ground state (56 atoms, 3×3×3 k-mesh, further k-points of its own for the field's response, spin-polarised): 19 min on 32 vCPUs (AMD EPYC).", "PBEsol+U single point, 2 runs (56 atoms, 3×3×3 k-mesh, spin-polarised): 17 s each on 16 vCPUs (AMD EPYC).", "PBEsol+U search for the lowest filling of the orbitals (56 atoms, 4 k-points, spin-polarised, light settings): 75 s on 16 vCPUs (AMD EPYC).", "PBEsol+U relaxation, 2 runs (56 atoms, spin-polarised): 33 s (3×3×3 k-mesh, 6 steps) and 49 s (96 k-points, 2 steps) on 16 vCPUs (AMD EPYC).", "PBEsol+U single point with band energies, 2 runs (56 atoms, 96 k-points, spin-polarised): 47 s (bands at 9 k-points) and 83 s (bands at 33 k-points) on 16 vCPUs (AMD EPYC).", "PBEsol+U DFPT Γ-point phonons, permittivity and Born charges with their ground state (56 atoms, 36 k-points, 4×4×4 k-mesh for the field's response in a reduced basis, spin-polarised): 4.9 h on 32 vCPUs (AMD EPYC).", "Together these used 232 vCPU-hours."]}}